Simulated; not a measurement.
{"formula": "Tl3Ba2US6", "space_group": "C2/m", "property": "effective masses", "method": {"name": "r²SCAN+rVV10 without spin–orbit coupling or phonons, as the bare bands' conductivity masses, averaged over each edge's carriers at 300 K", "program": "The DFT code and BoltzTraP2 26.3.1"}, "notes": ["A carrier's mass is the harmonic mean over directions.", "The distance to the next band is the least at one k-point, among the states within 0.1 eV of the edge.", "The moments are held in their order, which a real crystal may have lost at 300 K. Another order, even of nearly the same energy, can halve or double a heavy mass.", "Values are capped at 50 mₑ. A heavier mass is only rough, and the interpolation's noise can make it far too light.", "In reality an actinide's 5f bands are much changed by spin–orbit coupling and by correlation, which are left out, so the figures for any edge that is made of them are only a rough guide.", "The remaining notes are on the crystal's structure and ground state.", "A partly filled 5f shell has several states in r²SCAN, and a calculation can end in one that is up to 0.1 eV per atom above the lowest, with another gap and another ranking of the magnetic orders.", "The ground state's moments on uranium are the spins alone, without the orbital moments that spin–orbit coupling brings. The real moments on uranium, and their order, may be quite different, or they may vanish.", "r²SCAN puts the filled 5f levels of uranium too high and the empty ones too low, so the real gap may be much wider than r²SCAN's.", "With spin–orbit coupling a gap in r²SCAN+rVV10 is usually too narrow, so it needn't be nearer the real one than the gap without.", "r²SCAN+rVV10 can choose the wrong magnetic order, or give one to a crystal that really has none."], "caution": "Some of these results are doubtful; see the notes after them.", "values": {"electron_mass_mₑ": 4.9, "electron_masses_by_direction_mₑ": {"along a": 1.7, "along b": "over 50", "normal to the ab plane": "over 50"}, "electron_density_of_states_mass_mₑ": 7.7, "effective_density_of_conduction_states_at_300_K_per_cm3": 5.3e+20, "distance_to_the_next_conduction_band_of_its_spin_eV": 0.02, "hole_mass_mₑ": "over 50", "hole_masses_by_direction_mₑ": {"along b": "over 50", "at 2° from a": "over 50", "at 2° from the normal to the ab plane": "over 50"}, "hole_density_of_states_mass_mₑ": 20, "effective_density_of_valence_states_at_300_K_per_cm3": 2.2e+21, "distance_to_the_next_valence_band_of_its_spin_eV": 0.26}, "structure": {"cell": {"a": 7.633, "b": 13.117, "c": 7.544, "beta": 109.01}, "sites": [["Tl", "2a", 0, 0, 0], ["Tl", "4g", 0, 0.3361, 0], ["Ba", "4h", 0, 0.1663, 0.5], ["U", "2d", 0, 0.5, 0.5], ["S", "4i", 0.2887, 0, 0.7237], ["S", "8j", 0.2118, 0.3588, 0.7083]], "relaxed_in": "r²SCAN+rVV10", "starting_structure": "a calculated one from the Alexandria database"}, "ground_state": {"method": "r²SCAN+rVV10", "program": "dft", "energy_above_hull_meV_per_atom": 11, "magnetic_order": "antiferromagnetic"}, "notes_on_the_results": {"notes": ["Electrons: 1.74 mₑ along a, 51 along b and 80 normal to the ab plane, with a harmonic mean of 4.94. Their density-of-states mass, with all bands and valleys, is 7.67 mₑ. At the edge's own wavevector, the next band of its spin lies 0.19 eV higher. Among the states within 0.1 eV of the edge, that vertical distance falls to about 0.02 eV.", "Holes: 800 mₑ along b, 1100 at 2° from a and 16000 at 2° from the normal to the ab plane, with a harmonic mean of 1400. Their density-of-states mass, with all bands and valleys, is 19.5 mₑ. At the edge's own wavevector, the next band of its spin lies 0.30 eV lower. Among the states within 0.1 eV of the edge, that vertical distance falls to about 0.26 eV.", "The gap of these bands, 1.40 eV, is well under HSE06's, 2.35, so their edges may be other states than the real ones, or have other shapes.", "The magnetic cell is twice as large as the crystal's primitive cell. That folds the bands, so the next band can be the same one, brought from another wavevector.", "The remaining notes are on the crystal's structure and ground state.", "The spins lie 7.5 Å or more apart and hardly couple, so they would be paramagnetic at all but the lowest temperatures."], "on_the_method": {"known_error": "We have no test on magnets or on bands as narrow as its electrons' and holes', whose masses depend strongly on the functional, and whose real carriers often hop as small polarons."}}, "run_times": {"this_property": ["r²SCAN+rVV10 single point with band energies, 5 runs (24 atoms, 75 k-points, spin-polarised): from 24 s (bands at 1 k-point) to 6.4 min (bands at 320 k-points) on 16 vCPUs, summing to 12 min.", "BoltzTraP2, band interpolation and Boltzmann transport (24 atoms, 20 bands, 200 irreducible k-points): 7 s on 4 vCPUs (AMD EPYC).", "Together these used 3.2 vCPU-hours."]}}